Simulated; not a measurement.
{"formula": "Ba2YbWO6", "space_group": "P-1", "property": "band gap", "method": {"name": "HSE06, without phonons or spin–orbit coupling", "program": "dft", "known_error": "In our tests on two compounds of divalent ytterbium, HSE06's gap without spin–orbit coupling was 0.3 and 0.85 eV narrower than the measured one."}, "notes": ["HSE06 with spin–orbit coupling isn't set up here for magnets.", "Spin–orbit coupling, which is left out, splits a partly filled f shell, and may change this gap markedly.", "Coordinates of k are in the reciprocal axes of the conventional cell.", "The remaining notes are on the crystal's structure and ground state.", "The crystal's structure is within 0.1 Å of space group I4/m.", "r²SCAN binds trivalent Yb too weakly, by about 0.6 eV for each Yb atom beyond its usual error, and divalent YbCl₂ by 0.4, in our tests against measurement. It also puts Yb's filled 4f levels too high, which narrows the gap of a compound of divalent Yb or closes it.", "r²SCAN+U can choose the wrong magnetic order, or give one to a crystal that really has none."], "caution": "The crystal's structure or ground state is in some doubt; see the notes after the results.", "values": {"band_gap_eV": 0.64, "gap_type": "direct", "valence_top_at": "zone-boundary point k = (0.5, −0.5, 0)", "conduction_bottom_at": "zone-boundary point k = (0.5, −0.5, 0)", "least_direct_gap_eV": 0.64, "band_gap_with_spin_orbit_eV": null}, "structure": {"cell": {"a": 5.897, "b": 5.95, "c": 5.935, "alpha": 59.85, "beta": 60.17, "gamma": 89.88}, "sites": [["Ba", "2i", 0.2492, 0.7489, 0.5017], ["Yb", "1a", 0, 0, 0], ["W", "1e", 0.5, 0.5, 0], ["O", "2i", 0.2559, 0.2736, 0.0044], ["O", "2i", 0.265, 0.271, 0.4687], ["O", "2i", 0.2816, 0.7461, 0.994]], "relaxed_in": "r²SCAN+U (U = 3 eV on W)", "starting_structure": "a calculated one from the Open Quantum Materials Database"}, "ground_state": {"method": "r²SCAN+U", "program": "dft", "energy_above_hull_meV_per_atom": 0, "band_gap_eV": 0.0, "band_gap_with_spin_orbit_eV": 0.0, "magnetic_order": "ferrimagnetic"}, "notes_on_the_results": {"notes": ["HSE06 loses the moments that r²SCAN+U has, so its result is for a state without any.", "The structure was relaxed as a metal's, since r²SCAN+U leaves it no gap.", "The remaining notes are on the crystal's structure and ground state.", "The lowest calculated mixture of competing phases rests on the fitted energy of W, with which that metal's compounds are usually off by 0.1 eV for each of its atoms, and seldom by over 0.3. Alloys and other metal-rich compounds of W are left out in r²SCAN+U, and one of them might lower the mixture.", "The crystal comes out as a metal with its U, which suits insulators: a U favours moments, and an order of charges or orbitals that would open a gap can be missed."]}, "run_times": {"this_property": ["HSE06 single point with band energies, 3 runs (10 atoms, 5×5×5 k-mesh, spin-polarised): from 9.2 min (bands at 7 k-points) to 18 min (bands at 15 k-points) on 16 vCPUs (Intel Xeon), summing to 42 min.", "PBEsol+U single point, 2 runs (10 atoms, 3×3×3 k-mesh, spin-polarised): 71 s to 2.1 min each on 4 vCPUs (Intel Xeon).", "PBEsol+U search for the lowest filling of the orbitals (10 atoms, 3×3×3 k-mesh, spin-polarised, light settings): 81 s on 4 vCPUs (Intel Xeon).", "PBEsol+U single point, with its SCF unconverged (10 atoms, 3×3×3 k-mesh, spin-polarised): 58 s on 4 vCPUs (Intel Xeon).", "Together these used 12 vCPU-hours."]}}